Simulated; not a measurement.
{"material": "amorphous B₂O₃ on monolayer MoS₂", "family": "amorphous insulators on monolayer channels", "design": {"channel": "MoS2", "host": "B", "guest": null, "share": 0.4, "nitrogen": 0}, "what": "one periodic stack of amorphous B₂O₃ and monolayer MoS₂, with two interfaces", "formula": "Mo12B58H8O91S24", "method": "A stack is periodic, with one perfect trigonal prismatic sheet of 12 formula units between the two faces of a film of the insulator. The film was melted and quenched alone by the learned potential PET-MAD, with every mass set to 25 u, and four hydrogens on each face, which extra anions balance (two H₂O in an oxide). Restraints kept it within 21 Å, the anions apart, and each hydrogen on an anion near its face. That potential, with D3's dispersion, laid the sheet on the film and set the stack's height. Then r²SCAN+rVV10 relaxed its atoms for up to about eight steps at Γ, and r²SCAN at one other k-point lined up the sheet and the film's middle by the potentials at their atoms. The insulator's edges are medians over 6 cells of the glass alone, which PET-MAD quenched and r²SCAN relaxed. They are from PBE0 with 1/ε∞ of exact exchange, in one snapshot of PET-MAD's zero-point and 300 K vibrations. The sheet is cut from the 2H crystal, as r²SCAN+rVV10 relaxes that. Its edges are the free sheet's in HSE06, each moved as spin–orbit coupling moves r²SCAN's. The code is our DFT code, but for the crystal, the spin–orbit shifts and the glass's ε∞, which are VASP's. VASP is version 6.6.1, in our patched build r9 for the channel, and its unpatched build for the permittivity. Stacks and cells of the glass are tested by their structures, with limits of our own, and those that fail are left out of the means. A stack fails if its film flew apart in the melt, if its film is polarised, if it holds a molecule of N₂, or if it partly crystallised. A cell of the glass fails for either of the last two reasons, and also counts as partly crystallised if neighbouring cations' bond-order vectors q₆ overlap by over 0.5 on average. One with a bond between two anions is also run in r²SCAN on 2×2×2 k-points, and fails unless it has a gap of at least 0.5 eV there. Any that fail several tests are counted under only one. The method's own check against measurements was made without these tests. A film counts as polarised if its ions' formal charges, such as −2 for O, add up to a dipole of over 15 e Å, or if its potential varies by over 1 eV with depth. That potential is r²SCAN's at the atoms, less the bulk glass's, averaged over each of six layers 3 Å deep, and without the part that the two surfaces share in the median of this design's films. In 2 of the 6 cells of the glass that count, the relaxation stopped with a force of over 0.1 eV/Å left. The largest is 0.24 eV/Å. In 1 of the 6 cells of the glass that count, the conduction edge passes over a different number of empty levels in the snapshot than at rest, so its shift with the vibrations is partly a change of level.", "check_against_measurements": {"summary": "This method failed its check, against 20 barriers for holes by photoemission on MoS₂ and WS₂ of one or more layers. A change of insulator was 1.31 eV off (root mean square), where 0.5 was allowed and predicting no change gives 1.28. The values were 1.0 eV off, and the worst, one each of TiO₂ and ZnO, 2.5 eV. Three changes of channel on silica were 0.95 eV off, against 0.57. Six conduction edges by internal photoemission were from 0.4 eV too low to 1.4 eV too high. These figures are from before hydrogen was tethered to the anions in the melt. The channel's gap, which the barrier for electrons subtracts, is unchecked, as are the density, the permittivity and the bonds.", "properties": {}}, "caveats": ["A stack has a gap if r²SCAN gives it over 0.3 eV at its one k-point. The others are averaged in, and the mean is unsound if they are the majority.", "By our own rule, a cell is partly crystallised if its cations' strongest Bragg peak is over half a perfect crystal's. Glassy ones have 0.15 to 0.4 of it, and some lie between.", "The hybrid's gaps of these glasses can miss those of real films by about 2 eV either way. Silica's is 9.9 eV against a measured 8.9 (Afanas'ev and Stesmans, 2000).", "The quick quench leaves defects in some films, such as molecules of water, or silicon with under four anions."], "caution": "Some of these results are doubtful; see the notes after them.", "this_stack": {"electron_barrier_ev": 3.584, "hole_barrier_ev": 4.712, "r2scan_gap_at_one_k_point_ev": 2.136}, "mean_of_all_stacks": {"electron_barrier_ev": 3.7, "hole_barrier_ev": 4.595, "percent_with_a_gap": 100.0}, "stacks_in_the_mean": "9 of 16", "partly_crystallised": false, "strongest_bragg_peak_of_the_cations": 0.189, "closest_pair_across_without_hydrogen": {"atoms": "S–B", "angstrom": 3.03}, "hydrogens_on_no_anion": 0, "oxygens_with_two_or_more_hydrogens": 0, "quench_ps": 14.7, "structure_from_learned_potential": {"lattice_angstrom": [[11.0, 0.0, 0.0], [-5.5, 9.526, 0.0], [0.0, 0.0, 28.213]], "sites_fractional": [["Mo", 0.1641, 0.6438, 0.0469], ["S", 0.8317, 0.3107, 0.9923], ["S", 0.8318, 0.3114, 0.1023], ["Mo", 0.3311, 0.977, 0.047], ["S", 0.9981, 0.6444, 0.9919], ["S", 0.9982, 0.6439, 0.1022], ["Mo", 0.1644, 0.143, 0.0469], ["S", 0.8319, 0.8107, 0.9923], ["S", 0.8316, 0.8094, 0.1027], ["Mo", 0.3315, 0.4775, 0.0464], ["S", 0.9975, 0.1434, 0.9924], ["S", 0.9992, 0.145, 0.1027], ["Mo", 0.4969, 0.8093, 0.0473], ["S", 0.1637, 0.477, 0.9918], ["S", 0.1652, 0.4777, 0.102], ["Mo", 0.4991, 0.3106, 0.0465], ["S", 0.1647, 0.9765, 0.9918], ["S", 0.1651, 0.9774, 0.1022], ["Mo", 0.6658, 0.6439, 0.047], ["S", 0.3314, 0.31, 0.9914], ["S", 0.3321, 0.3112, 0.1009], ["Mo", 0.8322, 0.9763, 0.0479], ["S", 0.4993, 0.6446, 0.9916], ["S", 0.4982, 0.643, 0.1018], ["Mo", 0.6645, 0.1437, 0.0475], ["S", 0.3313, 0.8107, 0.9919], ["S", 0.33, 0.8102, 0.1021], ["Mo", 0.8318, 0.4778, 0.047], ["S", 0.4985, 0.1429, 0.9919], ["S", 0.4974, 0.1442, 0.1022], ["Mo", 0.9981, 0.8103, 0.0472], ["S", 0.666, 0.478, 0.9916], ["S", 0.6649, 0.4772, 0.102], ["Mo", 0.9981, 0.3105, 0.0473], ["S", 0.6652, 0.9756, 0.9934], ["S", 0.6637, 0.9763, 0.1024], ["O", 0.2972, 0.3424, 0.5375], ["O", 0.736, 0.8896, 0.706], ["B", 0.4642, 0.1612, 0.6674], ["O", 0.6739, 0.9581, 0.494], ["O", 0.0903, 0.5459, 0.4064], ["B", 0.2359, 0.1426, 0.4279], ["O", 0.7088, 0.1301, 0.7985], ["B", 0.5816, 0.9383, 0.5297], ["O", 0.0391, 0.3051, 0.7955], ["B", 0.6901, 0.1752, 0.5733], ["O", 0.7643, 0.7206, 0.7459], ["B", 0.7367, 0.2509, 0.7739], ["B", 0.822, 0.2901, 0.4371], ["O", 0.3593, 0.6375, 0.6495], ["B", 0.1597, 0.5752, 0.5081], ["O", 0.5117, 0.6736, 0.8402], ["O", 0.2435, 0.0021, 0.2397], ["B", 0.0342, 0.3295, 0.4805], ["B", 0.6192, 0.6398, 0.6263], ["O", 0.1948, 0.4552, 0.2771], ["O", 0.7142, 0.4937, 0.7232], ["O", 0.4761, 0.2927, 0.2127], ["O", 0.4446, 0.8812, 0.214], ["O", 0.1875, 0.0545, 0.6058], ["B", 0.0579, 0.1935, 0.789], ["O", 0.1277, 0.6777, 0.5177], ["B", 0.2429, 0.2874, 0.4939], ["O", 0.3259, 0.8338, 0.6507], ["B", 0.9718, 0.5462, 0.4212], ["B", 0.086, 0.0684, 0.5813], ["O", 0.0837, 0.8618, 0.8331], ["O", 0.9717, 0.7085, 0.3442], ["O", 0.2402, 0.4236, 0.6084], ["B", 0.6429, 0.9328, 0.6942], ["O", 0.2971, 0.0754, 0.8162], ["O", 0.29, 0.5991, 0.497], ["B", 0.2015, 0.0653, 0.6538], ["B", 0.168, 0.0546, 0.2195], ["B", 0.3222, 0.9777, 0.4382], ["B", 0.3836, 0.0878, 0.8536], ["O", 0.5831, 0.2759, 0.3824], ["B", 0.8595, 0.349, 0.6239], ["O", 0.2994, 0.2233, 0.4674], ["B", 0.2123, 0.3217, 0.5758], ["O", 0.4513, 0.2092, 0.8789], ["O", 0.7476, 0.6413, 0.3119], ["O", 0.9671, 0.9422, 0.886], ["O", 0.9747, 0.6718, 0.4268], ["B", 0.7492, 0.0334, 0.8839], ["O", 0.4568, 0.0465, 0.4226], ["O", 0.7083, 0.0385, 0.2101], ["B", 0.2086, 0.5841, 0.2849], ["O", 0.8693, 0.3554, 0.7641], ["O", 0.0916, 0.4572, 0.7286], ["O", 0.6334, 0.6595, 0.6738], ["O", 0.1768, 0.6178, 0.3281], ["O", 0.2028, 0.2636, 0.3112], ["B", 0.89, 0.7151, 0.3084], ["O", 0.0707, 0.1542, 0.7445], ["O", 0.6087, 0.0381, 0.5618], ["B", 0.7706, 0.6431, 0.5611], ["O", 0.5472, 0.4464, 0.3437], ["B", 0.7664, 0.785, 0.4048], ["O", 0.6976, 0.5012, 0.5523], ["O", 0.8506, 0.4263, 0.4304], ["B", 0.6374, 0.3514, 0.7207], ["O", 0.2601, 0.686, 0.2506], ["O", 0.8771, 0.7027, 0.8744], ["O", 0.508, 0.7373, 0.4609], ["B", 0.1338, 0.5215, 0.3645], ["B", 0.3593, 0.3031, 0.2073], ["B", 0.4642, 0.9353, 0.6494], ["O", 0.9144, 0.2559, 0.4553], ["O", 0.7362, 0.874, 0.4279], ["O", 0.1199, 0.9667, 0.7584], ["O", 0.4581, 0.6762, 0.2174], ["B", 0.3637, 0.5386, 0.6218], ["O", 0.0232, 0.9803, 0.2147], ["O", 0.0611, 0.1163, 0.827], ["B", 0.2494, 0.2174, 0.3486], ["O", 0.1265, 0.2834, 0.4762], ["B", 0.1673, 0.9733, 0.8037], ["O", 0.1323, 0.609, 0.6632], ["O", 0.0859, 0.026, 0.6813], ["O", 0.6741, 0.0937, 0.8991], ["B", 0.753, 0.594, 0.7571], ["O", 0.6949, 0.18, 0.4258], ["B", 0.7134, 0.7558, 0.7068], ["B", 0.9534, 0.7381, 0.3899], ["O", 0.2276, 0.0159, 0.4239], ["O", 0.1347, 0.3987, 0.3581], ["B", 0.7663, 0.6137, 0.8469], ["O", 0.3292, 0.1256, 0.6758], ["O", 0.5673, 0.2947, 0.6796], ["O", 0.7348, 0.7003, 0.5975], ["O", 0.2809, 0.8619, 0.4663], ["O", 0.9052, 0.8294, 0.3984], ["O", 0.6191, 0.0101, 0.7274], ["O", 0.0913, 0.1951, 0.5814], ["O", 0.4045, 0.9789, 0.8639], ["O", 0.5825, 0.8762, 0.796], ["B", 0.9752, 0.0576, 0.8652], ["O", 0.9395, 0.3745, 0.6634], ["B", 0.5734, 0.1686, 0.4097], ["B", 0.9236, 0.874, 0.2409], ["O", 0.5033, 0.0742, 0.6472], ["O", 0.1171, 0.8871, 0.5136], ["B", 0.0003, 0.3705, 0.762], ["B", 0.1725, 0.8072, 0.4988], ["B", 0.4173, 0.7185, 0.4971], ["B", 0.4731, 0.5588, 0.2138], ["B", 0.638, 0.8563, 0.4603], ["B", 0.3829, 0.7387, 0.2268], ["O", 0.7947, 0.2149, 0.6062], ["O", 0.6038, 0.5773, 0.2186], ["B", 0.5911, 0.8165, 0.8371], ["B", 0.5159, 0.5617, 0.8593], ["O", 0.4571, 0.8126, 0.5338], ["O", 0.6633, 0.6546, 0.3889], ["O", 0.3934, 0.4422, 0.8711], ["O", 0.6771, 0.8921, 0.8737], ["B", 0.993, 0.8543, 0.5351], ["B", 0.6365, 0.0046, 0.7752], ["O", 0.2293, 0.1879, 0.2023], ["B", 0.0543, 0.4813, 0.6843], ["O", 0.0504, 0.4399, 0.5082], ["B", 0.7322, 0.4082, 0.5694], ["O", 0.1851, 0.1876, 0.3914], ["O", 0.3617, 0.4305, 0.2048], ["O", 0.5701, 0.9021, 0.6531], ["B", 0.5001, 0.3101, 0.3565], ["O", 0.9829, 0.9596, 0.5569], ["O", 0.892, 0.1096, 0.881], ["B", 0.094, 0.0486, 0.7293], ["O", 0.6609, 0.2719, 0.5535], ["B", 0.272, 0.6911, 0.6546], ["B", 0.5804, 0.9641, 0.211], ["B", 0.9803, 0.8368, 0.8637], ["O", 0.835, 0.4484, 0.6038], ["O", 0.6348, 0.5556, 0.8662], ["O", 0.369, 0.2094, 0.3428], ["B", 0.6561, 0.5799, 0.3494], ["O", 0.7888, 0.8476, 0.2398], ["B", 0.1741, 0.3691, 0.3154], ["O", 0.489, 0.5543, 0.6076], ["O", 0.9574, 0.7929, 0.2692], ["O", 0.8809, 0.7222, 0.5319], ["O", 0.6273, 0.2635, 0.7575], ["O", 0.7827, 0.5743, 0.8025], ["H", 0.1865, 0.9084, 0.2521], ["H", 0.5587, 0.3848, 0.216], ["H", 0.7773, 0.9211, 0.2245], ["H", 0.6732, 0.6734, 0.2279], ["H", 0.7292, 0.1936, 0.9036], ["H", 0.3112, 0.4498, 0.8656], ["H", 0.4841, 0.0092, 0.885], ["H", 0.4257, 0.2793, 0.8714]]}, "structure_after_r2scan": {"lattice_angstrom": [[11.0, 0.0, 0.0], [-5.5, 9.526, 0.0], [0.0, 0.0, 28.213]], "sites_fractional": [["Mo", 0.1718, 0.6294, 0.0449], ["S", 0.8392, 0.2974, 0.9904], ["S", 0.8389, 0.2962, 0.1005], ["Mo", 0.3385, 0.9629, 0.0452], ["S", 0.005, 0.6298, 0.9898], ["S", 0.0057, 0.6298, 0.1006], ["Mo", 0.1722, 0.1298, 0.045], ["S", 0.8391, 0.7963, 0.9896], ["S", 0.8384, 0.7958, 0.1006], ["Mo", 0.3387, 0.4631, 0.0446], ["S", 0.0059, 0.1296, 0.9898], ["S", 0.0056, 0.1299, 0.1005], ["Mo", 0.5052, 0.7959, 0.0448], ["S", 0.1717, 0.4628, 0.9894], ["S", 0.1725, 0.4631, 0.1002], ["Mo", 0.5056, 0.2963, 0.045], ["S", 0.172, 0.9629, 0.9897], ["S", 0.172, 0.9634, 0.1006], ["Mo", 0.6721, 0.6296, 0.0448], ["S", 0.339, 0.296, 0.9893], ["S", 0.3392, 0.2971, 0.0997], ["Mo", 0.8393, 0.9628, 0.0451], ["S", 0.5058, 0.6298, 0.9892], ["S", 0.5052, 0.6294, 0.1], ["Mo", 0.6718, 0.1294, 0.0452], ["S", 0.3384, 0.7965, 0.9895], ["S", 0.3386, 0.7958, 0.1003], ["Mo", 0.8386, 0.4635, 0.0454], ["S", 0.5046, 0.1293, 0.9901], ["S", 0.5054, 0.1296, 0.1007], ["Mo", 0.0054, 0.7964, 0.0452], ["S", 0.672, 0.4627, 0.9895], ["S", 0.6716, 0.4633, 0.1005], ["Mo", 0.0059, 0.2963, 0.0451], ["S", 0.6728, 0.9627, 0.9901], ["S", 0.6717, 0.9619, 0.1001], ["O", 0.2854, 0.325, 0.5243], ["O", 0.76, 0.9049, 0.6994], ["B", 0.4601, 0.1507, 0.67], ["O", 0.6843, 0.9357, 0.4992], ["O", 0.0639, 0.4864, 0.4159], ["B", 0.2023, 0.1017, 0.418], ["O", 0.7258, 0.1569, 0.7975], ["B", 0.5846, 0.9164, 0.532], ["O", 0.0424, 0.3353, 0.8006], ["B", 0.6936, 0.1465, 0.5785], ["O", 0.7728, 0.7285, 0.7403], ["B", 0.7471, 0.2767, 0.7741], ["B", 0.7953, 0.2819, 0.4555], ["O", 0.3679, 0.6371, 0.6274], ["B", 0.1672, 0.5595, 0.5076], ["O", 0.5019, 0.7045, 0.835], ["O", 0.2146, 0.0299, 0.2499], ["B", 0.0184, 0.3096, 0.4864], ["B", 0.6246, 0.6255, 0.626], ["O", 0.2504, 0.5026, 0.2899], ["O", 0.702, 0.4967, 0.7178], ["O", 0.4477, 0.3114, 0.2179], ["O", 0.4298, 0.9058, 0.2219], ["O", 0.1938, 0.056, 0.6136], ["B", 0.0593, 0.2222, 0.7943], ["O", 0.1326, 0.6606, 0.5163], ["B", 0.2179, 0.2608, 0.483], ["O", 0.3235, 0.8206, 0.6444], ["B", 0.9609, 0.5198, 0.4251], ["B", 0.0918, 0.0527, 0.5844], ["O", 0.111, 0.9193, 0.8451], ["O", 0.9547, 0.6856, 0.3348], ["O", 0.2511, 0.4022, 0.6001], ["B", 0.6677, 0.9523, 0.6923], ["O", 0.3038, 0.1291, 0.8142], ["O", 0.294, 0.5874, 0.4902], ["B", 0.2036, 0.0708, 0.6616], ["B", 0.1423, 0.0734, 0.2222], ["B", 0.3055, 0.9579, 0.4346], ["B", 0.4053, 0.1444, 0.8467], ["O", 0.5931, 0.2758, 0.386], ["B", 0.8655, 0.3218, 0.6286], ["O", 0.2669, 0.1922, 0.4555], ["B", 0.214, 0.3027, 0.5661], ["O", 0.4817, 0.2662, 0.8713], ["O", 0.7327, 0.6476, 0.3102], ["O", 0.9104, 0.9283, 0.8726], ["O", 0.9822, 0.6506, 0.4166], ["B", 0.7299, 0.0593, 0.8845], ["O", 0.4372, 0.0435, 0.4184], ["O", 0.692, 0.0509, 0.2097], ["B", 0.2346, 0.6145, 0.3022], ["O", 0.8776, 0.3883, 0.7657], ["O", 0.0995, 0.4751, 0.7303], ["O", 0.6299, 0.6698, 0.671], ["O", 0.1762, 0.6162, 0.3451], ["O", 0.2439, 0.2922, 0.3115], ["B", 0.8736, 0.7126, 0.3037], ["O", 0.0757, 0.1861, 0.7494], ["O", 0.6116, 0.0091, 0.567], ["B", 0.7819, 0.6177, 0.5639], ["O", 0.5535, 0.4376, 0.3427], ["B", 0.7741, 0.7688, 0.4059], ["O", 0.71, 0.476, 0.5549], ["O", 0.8385, 0.4201, 0.4443], ["B", 0.6326, 0.3541, 0.7178], ["O", 0.2798, 0.7268, 0.2726], ["O", 0.8926, 0.7109, 0.8533], ["O", 0.5173, 0.7303, 0.4581], ["B", 0.146, 0.51, 0.377], ["B", 0.3319, 0.3192, 0.2067], ["B", 0.4594, 0.9249, 0.6504], ["O", 0.8802, 0.2391, 0.4745], ["O", 0.7563, 0.8592, 0.4337], ["O", 0.107, 0.9893, 0.766], ["O", 0.4164, 0.6876, 0.2129], ["B", 0.3719, 0.5229, 0.6114], ["O", 0.9988, 0.9932, 0.2148], ["O", 0.0558, 0.1412, 0.832], ["B", 0.2537, 0.2094, 0.346], ["O", 0.097, 0.2558, 0.4692], ["B", 0.1735, 0.0159, 0.8095], ["O", 0.1432, 0.5869, 0.6556], ["O", 0.0916, 0.0544, 0.6872], ["O", 0.6696, 0.132, 0.9015], ["B", 0.7334, 0.5928, 0.753], ["O", 0.6615, 0.1778, 0.4471], ["B", 0.7236, 0.7668, 0.7018], ["B", 0.9518, 0.7152, 0.3816], ["O", 0.1971, 0.9756, 0.4196], ["O", 0.1909, 0.4163, 0.3686], ["B", 0.7537, 0.6346, 0.841], ["O", 0.3272, 0.1105, 0.6844], ["O", 0.5626, 0.2879, 0.6776], ["O", 0.7455, 0.6751, 0.6001], ["O", 0.278, 0.8462, 0.4635], ["O", 0.9085, 0.8086, 0.394], ["O", 0.6787, 0.0561, 0.7222], ["O", 0.0949, 0.174, 0.5726], ["O", 0.4301, 0.0363, 0.8523], ["O", 0.6112, 0.9054, 0.7879], ["B", 0.9474, 0.0637, 0.8628], ["O", 0.953, 0.354, 0.6662], ["B", 0.5607, 0.1669, 0.4169], ["B", 0.9011, 0.8843, 0.2405], ["O", 0.4973, 0.0639, 0.6485], ["O", 0.1258, 0.8718, 0.5168], ["B", 0.0068, 0.398, 0.7652], ["B", 0.1772, 0.7917, 0.4984], ["B", 0.4208, 0.707, 0.4928], ["B", 0.4373, 0.573, 0.2129], ["B", 0.6514, 0.8415, 0.4631], ["B", 0.3718, 0.7644, 0.2357], ["O", 0.7942, 0.1848, 0.6131], ["O", 0.5653, 0.5922, 0.2246], ["B", 0.5863, 0.8476, 0.8324], ["B", 0.5199, 0.6057, 0.858], ["O", 0.4541, 0.7963, 0.5307], ["O", 0.6643, 0.641, 0.3908], ["O", 0.4066, 0.4784, 0.8691], ["O", 0.6402, 0.9221, 0.8725], ["B", 0.0021, 0.8321, 0.5403], ["B", 0.6705, 0.0384, 0.7702], ["O", 0.2038, 0.2012, 0.2011], ["B", 0.0652, 0.4736, 0.6834], ["O", 0.0653, 0.4236, 0.516], ["B", 0.7407, 0.3815, 0.573], ["O", 0.152, 0.1386, 0.3788], ["O", 0.3323, 0.4445, 0.1999], ["O", 0.5615, 0.8919, 0.6605], ["B", 0.5074, 0.3058, 0.3595], ["O", 0.9893, 0.9291, 0.5661], ["O", 0.8722, 0.1205, 0.8811], ["B", 0.0929, 0.0756, 0.7352], ["O", 0.6703, 0.2452, 0.5571], ["B", 0.2774, 0.6789, 0.6429], ["B", 0.564, 0.984, 0.2138], ["B", 0.9727, 0.8532, 0.8567], ["O", 0.8415, 0.421, 0.608], ["O", 0.6512, 0.6289, 0.8692], ["O", 0.3738, 0.2018, 0.351], ["B", 0.6526, 0.5742, 0.3488], ["O", 0.7664, 0.8588, 0.2416], ["B", 0.2278, 0.4024, 0.3232], ["O", 0.4986, 0.5308, 0.606], ["O", 0.9389, 0.8019, 0.2668], ["O", 0.8928, 0.6984, 0.535], ["O", 0.6319, 0.2752, 0.7558], ["O", 0.7186, 0.5577, 0.7996], ["H", 0.1557, 0.9349, 0.261], ["H", 0.5281, 0.4044, 0.2222], ["H", 0.756, 0.9325, 0.2257], ["H", 0.6353, 0.6879, 0.2338], ["H", 0.7338, 0.2291, 0.9088], ["H", 0.3182, 0.4728, 0.8622], ["H", 0.5075, 0.0647, 0.8745], ["H", 0.4486, 0.3325, 0.8679]]}, "definitions": "The barrier for holes is the channel's valence edge less the insulator's, and that for electrons is the insulator's conduction edge less the channel's. By our own rule, the glass's valence edge passes over one filled level for every 20 anions, which in oxides usually puts it 0.2 to 0.7 eV under the highest, and with nitrogen can put it further. Its conduction edge passes over up to as many empty levels that are spread over fewer than ten atoms.", "notes_on_the_results": {"caveats": ["The barriers rest on the dipoles of the film's faces, which the potential and the assumed amount of hydrogen set, and the standard errors leave that out. The potential feels no long-range field, and nothing keeps a film unpolarised. So a stack's barriers are for the film's middle, between faces whose own can differ by up to 1 eV in the stacks that count. An insulator that is grown on a sheet may meet it quite differently, and its screening of the sheet's gap isn't included."]}, "run_times": ["r²SCAN and HSE06 on the channel in our DFT code, 2 runs (3 to 12 atoms): 8 to 30 s each on 16 vCPUs (AMD EPYC, Intel Xeon).", "melt, quench and vibrations of the glass with PET-MAD, 6 runs (130 atoms): 1,594 to 1,760 s each on 4 vCPUs (Intel Xeon).", "r²SCAN relaxation of the glass in our DFT code, 6 runs (130 atoms): 505 to 1,236 s each on 16 vCPUs (AMD EPYC, Intel Xeon).", "levels of the glass in our DFT code, once with HSE06 and twice with dielectric-dependent PBE0, 6 runs (130 atoms): 222 to 370 s each on 16 vCPUs (AMD EPYC, Intel Xeon).", "melt and quench of the film with PET-MAD, 16 runs (157 atoms): 2,784 to 7,481 s each on 4 vCPUs (AMD EPYC).", "relaxation of the sheet on the film with PET-MAD and D3, 16 runs (193 atoms): 458 to 1,107 s each on 4 vCPUs (AMD EPYC, Intel Xeon).", "r²SCAN+rVV10 relaxation of the stack in our DFT code, 16 runs (193 atoms): 52 to 157 s each on 16 vCPUs (AMD EPYC, Intel Xeon)."]}